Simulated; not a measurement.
{"formula": "Na2TlTiBr6", "space_group": "P1", "property": "orbital make-up of the electronic states", "method": {"name": "r²SCAN+U+rVV10 (U = 1.4 eV on Ti), with Löwdin's projections of the states", "program": "our DFT code", "known_error": "In our tests on eleven compounds of Cr to Ni, VASP's U, which acts on other orbitals than our DFT code's, gave the d states 1 to 9 points more of the valence edge, in one made the lowest empty state another band's, and moved the d states' centre up by up to 0.4 eV and the anion's p down by up to 0.6 in the five where those were compared, while another choice of orbitals often changes a share by 10 to 60% of itself."}, "notes": ["Our DFT code projects the states on free atoms' orbitals, made orthogonal by Löwdin's method, and our own script averages over energy, so counts and shares are approximate.", "A shell's centre is the mean energy of the middle 80% of its filled states, over all its element's atoms, and its marks are the means around their 10% and 90% points. Its count includes its share of the bonds, so a formally empty shell has one too.", "Energies are from the valence-band top, and states are counted down to −17 eV. A shell may have gaps between its marks, so its centre is a mean and needn't be a level. Weight in a distant band can pull a mark far out, and the centre too.", "The U lowers the filled states of the shell that it acts on and raises the empty ones, so these figures depend on its size.", "The shares of the highest filled and the lowest empty state are means over any states that are degenerate with them. Those within 0.3 eV can differ, since a flatter band nearby can outweigh that state.", "The rest of the states lies in shells that aren't named, such as most elements' outer s, or in no orbital, as between the atoms. Most metals' empty p shells aren't projected on, so their neighbours' counts and shares take in part of that weight.", "These states are calculated without spin–orbit coupling, which would split Br 4p and Tl 6p.", "The remaining notes are on the crystal's structure and ground state.", "In our tests on five chlorides and bromides, the gap in r²SCAN with a U was up to 1.5 eV too narrow.", "r²SCAN+U+rVV10 can choose the wrong magnetic order, or give one to a crystal that really has none.", "A U can give moments to a compound with one d electron that really has none, as it does the metal SrVO₃, and VO₂, whose ions really pair.", "With a U, an order of the d orbitals can distort a crystal far more than it really does."], "caution": "The crystal's structure or ground state is in some doubt; see the notes after the results.", "values": {"filled_shells": {"Tl 6s": {"electrons_per_atom": 1.9, "centre_eV": -4.0, "lower_mark_eV": -5.2, "upper_mark_eV": -0.8}, "Tl 6p": {"electrons_per_atom": 0.8, "centre_eV": null, "lower_mark_eV": null, "upper_mark_eV": -1.6}, "Ti 3d": {"electrons_per_atom": 2.4, "centre_eV": -2.14, "lower_mark_eV": null, "upper_mark_eV": -0.2}, "Br 4p": {"electrons_per_atom": 5.5, "centre_eV": -2.38, "lower_mark_eV": -3.7, "upper_mark_eV": -1.3}}, "shares_within_0.3_eV_of_the_valence_band_top_percent": {"Ti 3d": 68, "Br 4p": 28, "Tl 6s": 2, "Tl 6p": 1, "the rest": 1}, "shares_within_0.3_eV_of_the_conduction_band_bottom_percent": {"Ti 3d": 86, "Br 4p": 10, "Tl 6p": 1, "the rest": 2}, "shares_of_the_highest_filled_state_percent": {"Ti 3d": 60, "Br 4p": 32, "Tl 6s": 6, "the rest": 2}, "shares_of_the_lowest_empty_state_percent": {"Ti 3d": 84, "Br 4p": 8, "Tl 6p": 4, "the rest": 4}, "other_spins_edge_below_the_valence_band_top_eV": 0.66, "other_spins_edge_above_the_conduction_band_bottom_eV": 0.66, "top_and_bottom_have_opposite_spins": false}, "structure": {"cell": {"a": 7.206, "b": 7.262, "c": 7.841, "alpha": 90.39, "beta": 117.07, "gamma": 119.55}, "sites": [["Na", "1a", 0, 0, 0], ["Na", "1a", 0.0436, 0.526, 0.5633], ["Tl", "1a", 0.4152, 0.707, 0.1254], ["Ti", "1a", 0.383, 0.1916, 0.5704], ["Br", "1a", 0.1784, 0.3721, 0.3289], ["Br", "1a", 0.2243, 0.262, 0.7877], ["Br", "1a", 0.5264, 0.1553, 0.3291], ["Br", "1a", 0.5277, 0.97, 0.789], ["Br", "1a", 0.8227, 0.5664, 0.7864], ["Br", "1a", 0.9579, 0.8083, 0.3286]], "relaxed_in": "r²SCAN+U+rVV10 (U = 1.4 eV on Ti)", "starting_structure": "a calculated one from the Alexandria database"}, "ground_state": {"method": "r²SCAN+U+rVV10", "program": "our DFT code", "energy_above_hull_meV_per_atom": 42, "magnetic_order": "ferromagnetic", "kind_of_order_is_decided_in_this_method": false}, "notes_on_the_results": {"notes": ["Part of Tl 6p lies far down, among the s bands, which pull its lower mark down to −14.6 eV, and can pull its centre too, which comes out at −4.71 eV, so neither is given as a value.", "Part of Ti 3d lies far down, among the s bands, which pull its lower mark down to −5.4 eV, so that isn't given as a value.", "The remaining notes are on the crystal's structure and ground state.", "The crystal's relaxation began in space group R3 with 10 atoms in the primitive cell, and didn't keep that symmetry.", "The magnetic order is undecided, since the lowest states are too close to rank with confidence. The spins lie 7.2 Å or more apart and hardly couple, so they would be paramagnetic at all but the lowest temperatures.", "The gap depends on the order: in r²SCAN+U+rVV10 and on the same k-points, another state, with opposed spins and no net moment, has a gap that is 0.16 eV wider.", "The electrons with a U may settle in several states, and this is the lowest that a search found in this cell."]}, "run_times": {"this_property": ["Our DFT code, r²SCAN+U+rVV10 single point with density of states (10 atoms, 80 k-points, 891-point k-mesh for the density of states, spin-polarised): 4.8 min on 16 vCPUs (Intel Xeon)."]}}